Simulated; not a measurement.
{"formula": "V2O5", "space_group": "C2/m", "property": "lattice thermal conductivity", "of": {"temperature_K": 300}, "method": {"name": "the phonons' Boltzmann equation with three-phonon, four-phonon and isotope scattering, and wave-like tunnelling between branches, on forces from r²SCAN+rVV10", "program": "The DFT code, phono3py 4.13 and FourPhonon 1.3, with our own scripts for the force constants", "known_error": "In our test of r²SCAN near 300 K on 44 crystals that are bonded in three dimensions, it lay typically 13% above single crystals' measured values and 50% above polycrystals', and one in ten was off by a factor of 2."}, "notes": ["The conductivity is a mean over directions, for the perfect lattice as it is at 0 K, whether or not that survives to this temperature.", "The force constants were fitted to the forces in 206 randomly displaced supercells, with Born charges found by perturbation theory with r²SCAN.", "The strongest bonds set the cubic forces' share, which says little of a loosely held atom.", "The carriers' medians are weighted by the heat that each mode carries, and that of the free path needn't be the product of the other two. These medians follow whichever modes still carry the heat, so more scattering can raise them.", "The carriers' speed along a direction is only its part that way, and the figures that name no direction are of the mean.", "Branches are counted from the lowest at each wavevector.", "The phonons' mesh has 1,650 wavevectors, and a listed mode's share of the heat is that of all its equivalent wavevectors together. The modes nearest Γ also stand for the longer waves that the mesh misses, so their shares, and those of the lowest frequencies, depend on the mesh.", "Tunnelling between branches is in the conductivity, and is left out of the shares of the heat and of the medians. Tunnelling isn't calculated again for any figure in grains, with one isotope or without four-phonon scattering.", "The grains' walls are taken to scatter every phonon.", "Wavevectors q are in the reciprocal axes of the conventional cell.", "The remaining notes are on the crystal's structure and ground state.", "The gap in r²SCAN+rVV10 is typically 20 to 30% too narrow, by our tests."], "caution": "The crystal's structure or ground state is in some doubt; see the notes after the results.", "values": {"conductivity_W_per_m_K": 7.4, "conductivity_by_axis_W_per_m_K": {"a": 6.8, "b": 12, "c": 3.9}, "isotopically_pure_conductivity_W_per_m_K": 7.4, "conductivity_in_100_nm_grains_W_per_m_K": 5.3, "lattice_thermal_diffusivity_mm2_per_s": 3.1, "isochoric_heat_capacity_MJ_per_m3_K": 2.39, "heat_carriers": {"median_free_path_nm": 24, "median_speed_km_per_s": 3.5, "median_lifetime_ps": 6.3, "percent_of_heat_capacity_that_carries_half_the_heat": 1.3}, "heat_carriers_along_the_best_direction": {"median_speed_km_per_s": 3.2, "median_lifetime_ps": 5.8, "percent_of_heat_capacity_that_carries_half_the_heat": 0.91}, "heat_carriers_along_the_worst_direction": {"median_speed_km_per_s": 2.0, "median_lifetime_ps": 3.6, "percent_of_heat_capacity_that_carries_half_the_heat": 1.8}, "frequency_below_which_heat_is_carried_cm-1": {"50%": 77, "90%": 366}, "percent_of_heat_by_frequency_cm-1": {"0 to 100": 61, "100 to 200": 19, "200 to 300": 4, "300 to 400": 7, "400 to 500": 3, "500 to 600": 2, "over 600": 4}, "percent_of_heat_by_branch": {"1": 16, "2": 30, "3": 29, "4": 2, "5": 3, "6": 2, "7 to 21": 17}, "modes_that_carry_the_most_heat": [{"branch": 2, "at": "q = (1/5, 0, 0)", "equivalent_wavevectors": 2, "frequency_cm-1": 21, "speed_km_per_s": 3.5, "lifetime_ps": 200, "percent_of_heat": 3.2}, {"branch": 3, "at": "q = (1/5, 1/15, 0)", "equivalent_wavevectors": 4, "frequency_cm-1": 69, "speed_km_per_s": 7.5, "lifetime_ps": 22, "percent_of_heat": 3.0}, {"branch": 2, "at": "q = (0, 1/15, 0)", "equivalent_wavevectors": 2, "frequency_cm-1": 25, "speed_km_per_s": 4.1, "lifetime_ps": 120, "percent_of_heat": 3.0}, {"branch": 3, "at": "q = (0, 1/15, 0)", "equivalent_wavevectors": 2, "frequency_cm-1": 55, "speed_km_per_s": 8.4, "lifetime_ps": 28, "percent_of_heat": 2.9}, {"branch": 3, "at": "q = (0, 1/15, 1/11)", "equivalent_wavevectors": 4, "frequency_cm-1": 62, "speed_km_per_s": 7.6, "lifetime_ps": 15, "percent_of_heat": 2.4}, {"branch": 3, "at": "q = (1/5, 0, 0)", "equivalent_wavevectors": 2, "frequency_cm-1": 45, "speed_km_per_s": 7.5, "lifetime_ps": 31, "percent_of_heat": 2.3}, {"branch": 3, "at": "q = (1/5, 1/15, 1/11)", "equivalent_wavevectors": 4, "frequency_cm-1": 75, "speed_km_per_s": 6.9, "lifetime_ps": 14, "percent_of_heat": 1.6}, {"branch": 2, "at": "q = (0, 1/15, 1/11)", "equivalent_wavevectors": 4, "frequency_cm-1": 36, "speed_km_per_s": 3.9, "lifetime_ps": 35, "percent_of_heat": 1.4}], "heat_capacity_weighted_anharmonic_linewidth_percent_of_frequency": 2.6, "cubic_forces_at_classical_thermal_displacements_percent_of_harmonic": 16, "four_phonon_percent_of_heat_carrying_phonons_scattering": 12, "tunnelling_percent_of_conductivity": 4}, "measured": ["Measured on V2O5 (Pmmn): thermal conductivity 4.4 W/(m K) (298 K)."], "structure": {"cell": {"a": 11.509, "b": 3.539, "c": 4.241, "beta": 90.38}, "sites": [["V", "4i", 0.1483, 0, 0.1091], ["O", "2a", 0, 0, 0], ["O", "4i", 0.1467, 0, 0.4811], ["O", "4i", 0.3186, 0, 0.9988]], "relaxed_in": "r²SCAN+rVV10", "starting_structure": "a calculated one from the Materials Project"}, "ground_state": {"method": "r²SCAN+rVV10", "program": "dft", "energy_above_hull_meV_per_atom": 15, "magnetic_order": "none"}, "notes_on_the_results": {"notes": ["The conductivity would be 15% higher without four-phonon scattering, and 1% lower in the relaxation-time approximation.", "Our own correction for the longest sound waves, which phono3py's mesh samples poorly, gives 11% of the conductivity.", "A separate calculation of its harmonic spectrum, by frozen waves, found no imaginary mode at its own wavevectors.", "The remaining notes are on the crystal's structure and ground state.", "The crystal's relaxation began in space group P-1 with 14 atoms in the primitive cell, and ended within 0.03 Å of the higher symmetry of space group C2/m.", "The crystal lies 15 meV per atom above another structure of this formula, one from our own calculations in space group P4/n."]}, "run_times": {"this_property": ["Drawing of randomly displaced supercells: 2 s on 4 vCPUs (AMD EPYC).", "r²SCAN+rVV10 single point, 124 runs: from 8 s (21 atoms, 18 k-points) to 23 s (28 atoms, 18 k-points) on 4 vCPUs (AMD EPYC), summing to 28 min.", "r²SCAN+rVV10 single point, 86 runs: from 4 s (28 atoms, 20 k-points) to 16 s (35 atoms, 48 k-points) on 16 vCPUs (AMD EPYC), summing to 11 min.", "r²SCAN DFPT permittivity and Born charges with their ground state (7 atoms, 200 k-points, further k-points of its own for the field's response): 8 s on 16 vCPUs (AMD EPYC).", "phono3py and FourPhonon, phonon Boltzmann transport with three-phonon scattering and randomly sampled four-phonon processes, after a fit of force constants to given forces (7 atoms, 1,650 three-phonon q-points): 6.6 min on 16 vCPUs (AMD EPYC).", "Together these used 6.6 vCPU-hours."]}}